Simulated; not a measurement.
{"formula": "CsMgH3", "space_group": "R-3m", "property": "surface energy and band edges", "of": {"face": "(0 1 -1 2)", "termination": "half a plane of H, with Cs at 0.36 Å beneath it as cut"}, "method": {"name": "r²SCAN on a slab, with HSE06 for the band edges that are marked so", "program": "dft", "known_error": "In our tests on ten faces, ionisation energies were on average 0.4 eV off in HSE06 and 0.8 in r²SCAN, and up to 1.1 and 1.7 too low (MgO), and seven faces' affinities 0.3 and 0.4 eV off on average, and up to 0.9 and 1.2; the surface energy is untested."}, "notes": ["The band edges are the crystal's own, and leave out the face's states in the gap.", "The cut leaves half of one plane on each side, and a face that ends in a whole plane can have very different values.", "The cut breaks 27.3 Cs–H (3.12 to 3.22 Å) and 3.9 Mg–H (2.07 Å) bonds per nm², for the two new faces together.", "The slab is bare and stoichiometric. A learned potential (PET-OMat) chose its cut and starting positions, from which r²SCAN relaxed it, with its middle held. A reconstruction may have been missed.", "The remaining notes are on the crystal's structure and ground state.", "The measured crystal that matches it was made under high pressure, and may be only metastable at normal pressure.", "The gap in r²SCAN is typically 20 to 30% too narrow, by our tests."], "structure": {"cell": {"a": 6.232, "c": 22.249}, "sites": [["Cs", "3a", 0, 0, 0], ["Cs", "6c", 0, 0, 0.2132], ["Mg", "3b", 0, 0, 0.5], ["Mg", "6c", 0, 0, 0.3791], ["H", "9e", 0.5, 0, 0], ["H", "18h", 0.1362, 0.8638, 0.5591]], "relaxed_in": "r²SCAN", "starting_structure": "a measured one, of the deuterated compound, from the Crystallography Open Database", "slab": {"atoms": 75, "thickness_A": 24.3, "surface_cell": {"a": 6.23, "b": 8.24, "gamma": 90.0}}}, "values": {"surface_energy_J_per_m2": 0.34, "ionisation_energy_eV": 4.31, "electron_affinity_eV": 1.03, "ionisation_energy_hse06_eV": 4.69, "electron_affinity_hse06_eV": 1.01, "gap_at_face_eV": 3.18, "filled_surface_states_above_valence_top_eV": 0.11, "tensile_surface_stress_averaged_over_directions_N_per_m": 0.1, "outer_atoms_move_out_from_slab_middle_A": {"H": -0.18}}, "ground_state": {"method": "r²SCAN", "program": "dft", "energy_above_hull_meV_per_atom": 0, "magnetic_order": "none"}, "run_times": {"this_property": ["The learned potential PET-OMat, first guess at the structure, which DFT may not use (15 atoms): 8 s on 4 vCPUs (AMD EPYC).", "The learned potential PET-OMat, screening and relaxations of candidate slabs, 3 runs (at most 128 atoms): from 1.7 min (1 face) to 6.1 min (13 faces) on 16 vCPUs, summing to 9.6 min.", "r²SCAN single point, 8 runs (cell with vacuum): from 9 s (45 atoms, 8 k-points) to 44 s (75 atoms, 12 k-points) on 16 vCPUs, summing to 3.2 min.", "r²SCAN single point, 9 runs: from 6 s (15 atoms, 56 k-points) to 74 s (60 atoms, 8 k-points, cell with vacuum) on 4 vCPUs, summing to 4.3 min.", "r²SCAN relaxation in a fixed cell, 2 runs (cell with vacuum, 4 steps): 56 s (30 atoms, 9 k-points) and 2.4 min (60 atoms, 6 k-points) on 4 vCPUs (Intel Xeon).", "r²SCAN relaxation in a fixed cell, 6 runs (cell with vacuum): from 13 s (45 atoms, 6 k-points, 4 steps) to 62 s (75 atoms, 6 k-points, 4 steps) on 16 vCPUs, summing to 3.2 min.", "r²SCAN single point with band energies, 4 runs (cell with vacuum): from 45 s (45 atoms, 16 k-points, bands at 13 k-points) to 99 s (75 atoms, 12 k-points, bands at 16 k-points) on 16 vCPUs (Intel Xeon), summing to 4.8 min.", "r²SCAN single point with band energies, 2 runs (15 atoms, bands at 1 k-point): 7 s (25 k-points) and 7 s (36 k-points) on 4 vCPUs (Intel Xeon).", "HSE06 single point with band energies (15 atoms, 25 k-points, bands at 2 k-points): 11 s on 16 vCPUs (AMD EPYC).", "HSE06 single point, 4 runs (cell with vacuum): from 21 s (45 atoms, 4 k-points) to 33 s (60 atoms, 2 k-points) on 16 vCPUs, summing to 1.7 min.", "Together these used 6.6 vCPU-hours.", "These runs were for 4 cuts of its faces together."]}}